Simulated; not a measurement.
{"molecule": "Ir(MeCp)(C2H4)2", "what": "How bis(ethylene)(methylcyclopentadienyl)iridium ionises, takes up an electron and breaks into ions, in the gas", "formula": "C10H15Ir", "ligands": {"MeCp": "methylcyclopentadienyl", "C2H4": "ethylene"}, "about": "Each species is calculated as one molecule in vacuum, in its lowest form found. Molecules are chosen to fill series, and some have never been made.", "series": ["The ions of Ir(C2H4)2X, in the gas", "The ions of Ir(MeCp)(C2H4)ₙ, in the gas", "Ions by the loss of X from Ir(C2H4)2X, in the gas", "Ions by the loss of MeCp from Ir(MeCp)(C2H4)ₙ, in the gas", "Ions by the loss of C2H4 from Ir(C2H4)2X, in the gas"], "method": {"program": "PySCF 2.15.1, with density fitting. Our own code converges most of its orbitals, by direct minimisation, moves the atoms, and does some of its sums in a faster order.", "structures": "Relaxed in ωB97X-D3(BJ) and def2-TZVP (def2-SVP on C and H past 12 atoms), with core potentials beyond Kr, and with diffuse s and p functions for an anion. Differences of its forces gave the harmonic vibrations. Hirshfeld's charges and spins rest on spherical, spin-restricted Hartree–Fock atoms in their ground configurations, with fractional fillings.", "search": "A neutral's shapes, conformers and spins were searched with the learned potential OrbMol-v2, and then with DFT. Each ion was relaxed in its likely spins, first in def2-SVP, from the neutral's structure, from forms that the potential proposed and, with up to 8 atoms, from stretched and bent ones. It's the lowest form that any start reached, even if its bonds changed. Other isomers weren't searched for, and may lie lower.", "energies": "Differences of single points on those structures, with all electrons and scalar relativity (X2C), in x2c-TZVPPall with diffuse s, p and d functions (on H, x2c-TZVPall with a diffuse s). Each electronic state is the lowest found in ωB97X-D3(BJ), and the other methods start from it. Open shells are unrestricted, and so is a singlet where that was found to lower it. The main method is ωB97M-V, whose VV10 term is added after convergence, and B2GP-PLYP is a double hybrid. Each species has the spin that is lowest in ωB97M-V, unless all three other functionals put another lower. PBE0, and r²SCAN more so, tend to spread a hole or an extra electron too widely, which makes such ions too stable. An anion counts only if it holds its electron, in ωB97M-V and at its own structure, since the energy of one that doesn't depends on the basis.", "shared_terms": "Every method's value includes the same spin–orbit shift, from two-component X2C with Boettger's screening, in a split-valence basis, with 30% exact and 70% non-collinear Slater exchange, whose spin part is scaled where a transition metal's spin would otherwise change. In tests that scaling itself lowered a state by up to 0.14 eV (2% of an ionisation energy), and which states had it isn't recorded. The shift can also miss much of a degenerate level's lowering, which matters most in small radicals of heavy metals. Adiabatic values and thresholds are for 0 K, with the same unscaled zero-point energies. Vertical ones have none. An affinity is positive where the anion lies below the neutral.", "neutrals_whose_search_was_refined_in_PBE0-D3(BJ)_in_dft": ["Ir(MeCp)(C2H4)2", "Ir(C2H4)2", "MeCp", "Ir(MeCp)(C2H4)", "C2H4"]}, "checks_against_measurements": ["On 24 measured vertical ionisation energies of transition metals' compounds (d⁰ and d¹⁰ halides and oxides, metallocenes and two carbonyls), ωB97M-V is off by a mean of 0.22 eV (2.3%), which passes the limit of 5% that was set beforehand, as do its trends. It had no case like this one, so this counts as unchecked.", "On 23 measured adiabatic ionisation energies of transition metals' compounds (small oxides, carbonyls, Cp compounds and three monofluorides), ωB97M-V is off by a mean of 0.22 eV (2.9%), which passes the limit of 5% that was set beforehand, as do its trends. It had no case like this one, so this counts as unchecked.", "On 36 measured adiabatic electron affinities of transition metals' compounds (mostly oxides and carbonyls, with only two halides), ωB97M-V is off by a mean of 0.20 eV (9.8%), which passes the limit of 12% that was set beforehand, as do its trends. It had no case like this one, so this counts as unchecked.", "On 14 measured vertical detachment energies (two thirds of them of metal halides' closed-shell anions), ωB97M-V is off by a mean of 0.13 eV (2.7%), but that is too few to judge. It gave no value for 1 more. Its mean signed error is -2.0%, and its largest is 0.22 eV. Its differences between related molecules are 17% off, and 5 of the 5 that are clearly not zero have the right sign. The other methods' mean errors are PBE0-D3(BJ) 11.1% on 14, r²SCAN-D4 15.0% on 14, B2GP-PLYP-D3(BJ) 5.4% on 14, CCSD(T) 1.2% on 14.", "On 16 measured thresholds of dissociative ionisation (of halomethanes, three hydrides and three carbonyls), ωB97M-V is off by a mean of 0.25 eV (2.1%), which passes the limit of 3% that was set beforehand, as do its trends. It had no case like this one, so this counts as unchecked.", "Vertical affinities and the other thresholds have no check of their own."], "check_of_the_search": "120 of these molecules, of up to 25 atoms, were drawn at random and calculated again from other starts, with twice the search. Of 63 main-group ones, 59 kept their ionisation energies and adiabatic affinity within 0.05 eV (about 0.5% of an ionisation energy), and in 1 a value changed by over 0.2 eV or only one search found the ion. Of 57 with a transition metal, 54 kept their ionisation energies and adiabatic affinity within 0.05 eV (about 0.5% of an ionisation energy), and in none a value changed by over 0.2 eV or only one search found the ion.", "check_in_a_second_code": "Psi4 1.11 repeated ωB97M-V's single points for 56 small molecules drawn at random, from its own first guess and with no search for the electronic state. Of 99 adiabatic ionisation energies and affinities, 88 agree within 0.02 eV (about 0.2% of an ionisation energy, or 1% of an affinity), and 9 differ by over 0.1 eV. In 8 of those Psi4's total energies are the higher, as they would be if it stopped in a higher state. The median difference is 0.3 meV. ", "doubts": ["Some of these results are doubtful; see the notes after them."], "ionisation": {"vertical_ionisation_energy": {"eV": {"ωB97M-V": 7.44, "PBE0-D3(BJ)": 7.33, "r²SCAN-D4": 7.28, "B2GP-PLYP-D3(BJ)": 7.41}, "agreement": "They agree on its sign, and span 0.16 eV (2% of ωB97M-V's).", "of_which_eV": {"spin–orbit": -0.06}}, "adiabatic_ionisation_energy": {"eV": {"ωB97M-V": 6.85, "PBE0-D3(BJ)": 6.83, "r²SCAN-D4": 6.78, "B2GP-PLYP-D3(BJ)": 6.92}, "agreement": "They agree on its sign, and span 0.14 eV (2% of ωB97M-V's).", "of_which_eV": {"zero-point": 0.0, "spin–orbit": -0.03}}, "the_ion's_relaxation_from_the_neutral's_structure_in_ωB97M-V_eV": -0.63, "the_orbital_that_is_emptied_in_ωB97M-V": {"percent_on": {"C 2p": 75, "Ir 5d": 18, "H 1s": 4}, "rms_radius_Å": 2.2, "without_that_electron_it_is_a": "doublet"}}, "attachment": {"adiabatic_electron_affinity": {"eV": {"ωB97M-V": -0.64, "PBE0-D3(BJ)": -0.58, "r²SCAN-D4": -0.41, "B2GP-PLYP-D3(BJ)": -0.62}, "agreement": "They agree on its sign, and span 0.23 eV (36% of ωB97M-V's).", "of_which_eV": {"zero-point": 0.2, "spin–orbit": 0.01}}, "anion's_vertical_detachment_energy": {"eV": {"ωB97M-V": 0.36, "PBE0-D3(BJ)": 0.35, "r²SCAN-D4": 0.37, "B2GP-PLYP-D3(BJ)": 0.26}, "agreement": "They agree on its sign, and span 0.11 eV (31% of ωB97M-V's).", "of_which_eV": {"spin–orbit": 0.01}}, "the_extra_electron's_orbital_in_the_relaxed_anion_in_ωB97M-V": {"percent_on": {"C 2p": 50, "Ir 5d": 38, "beyond the free atoms' filled and partly filled shells": 5}, "rms_radius_Å": 2.3, "without_that_electron_it_is_a": "singlet"}, "notes": ["At the neutral's structure, Ir(MeCp)(C2H4)2⁻ isn't bound in these calculations, so no vertical affinity is given.", "In ωB97M-V the anion lies above the neutral and a free electron, so it's at best metastable."]}, "breaking": {"a_threshold_is": "The least energy that an electron has to bring, for two parts at rest in their lowest forms. An ion can appear later than that, since no barrier or rate of breaking is calculated, and attachment happens only at the molecule's resonances, which aren't calculated either. A negative threshold means that the step gives out energy. To break a bond into neutrals or an ion pair, an electron usually has to excite the molecule first, which can take several eV more than the energy given. Only the breaks that are listed were calculated, and another, such as one within a ligand or the loss of H2 or HX, may need less.", "breaks": [{"parts": [{"species": "Ir(C2H4)2", "name": "bis(ethylene)iridium", "spins": {"Ir(C2H4)2": "doublet", "Ir(C2H4)2⁺": "singlet", "Ir(C2H4)2⁻": "singlet"}, "in_ωB97M-V_eV": {"adiabatic ionisation energy": 7.59, "adiabatic electron affinity": 0.68}}, {"species": "MeCp", "name": "methylcyclopentadienyl radical", "spins": {"MeCp": "doublet", "MeCp⁺": "triplet", "MeCp⁻": "singlet"}, "in_ωB97M-V_eV": {"adiabatic ionisation energy": 8.0, "adiabatic electron affinity": 1.6}}], "thresholds": [{"bond dissociation energy at 0 K": "Ir(MeCp)(C2H4)2 → Ir(C2H4)2 + MeCp", "eV": {"ωB97M-V": 3.73, "PBE0-D3(BJ)": 3.73, "r²SCAN-D4": 3.55, "B2GP-PLYP-D3(BJ)": 4.05}, "agreement": "They agree on its sign, and span 0.50 eV (13% of ωB97M-V's).", "of_which_eV": {"zero-point": -0.23, "spin–orbit": -0.14}}, {"dissociative ionisation": "e⁻ + Ir(MeCp)(C2H4)2 → Ir(C2H4)2⁺ + MeCp + 2 e⁻", "eV": {"ωB97M-V": 11.32, "PBE0-D3(BJ)": 11.16, "r²SCAN-D4": 11.01, "B2GP-PLYP-D3(BJ)": 11.47}, "agreement": "They agree on its sign, and span 0.46 eV (4% of ωB97M-V's).", "of_which_eV": {"zero-point": -0.17, "spin–orbit": 0.1}, "dissociation_energy_of_Ir(MeCp)(C2H4)2⁺_into_these_in_ωB97M-V_eV": 4.47}, {"dissociative ionisation": "e⁻ + Ir(MeCp)(C2H4)2 → Ir(C2H4)2 + MeCp⁺ + 2 e⁻", "eV": {"ωB97M-V": 11.73, "PBE0-D3(BJ)": 11.63, "r²SCAN-D4": 11.39, "B2GP-PLYP-D3(BJ)": 11.93}, "agreement": "They agree on its sign, and span 0.54 eV (5% of ωB97M-V's).", "of_which_eV": {"zero-point": -0.2, "spin–orbit": -0.14}, "dissociation_energy_of_Ir(MeCp)(C2H4)2⁺_into_these_in_ωB97M-V_eV": 4.88}, {"dissociative attachment": "e⁻ + Ir(MeCp)(C2H4)2 → Ir(C2H4)2⁻ + MeCp", "eV": {"ωB97M-V": 3.05, "PBE0-D3(BJ)": 2.94, "r²SCAN-D4": 2.73, "B2GP-PLYP-D3(BJ)": 3.11}, "agreement": "They agree on its sign, and span 0.38 eV (12% of ωB97M-V's).", "of_which_eV": {"zero-point": -0.31, "spin–orbit": 0.14}, "dissociation_energy_of_Ir(MeCp)(C2H4)2⁻_into_these_in_ωB97M-V_eV": 2.41}, {"dissociative attachment": "e⁻ + Ir(MeCp)(C2H4)2 → Ir(C2H4)2 + MeCp⁻", "eV": {"ωB97M-V": 2.13, "PBE0-D3(BJ)": 2.18, "r²SCAN-D4": 2.04, "B2GP-PLYP-D3(BJ)": 2.4}, "agreement": "They agree on its sign, and span 0.36 eV (17% of ωB97M-V's).", "of_which_eV": {"zero-point": -0.25, "spin–orbit": -0.14}, "dissociation_energy_of_Ir(MeCp)(C2H4)2⁻_into_these_in_ωB97M-V_eV": 1.48}, {"ion pair": "e⁻ + Ir(MeCp)(C2H4)2 → Ir(C2H4)2⁺ + MeCp⁻ + e⁻", "eV": {"ωB97M-V": 9.72, "PBE0-D3(BJ)": 9.62, "r²SCAN-D4": 9.51, "B2GP-PLYP-D3(BJ)": 9.82}, "agreement": "They agree on its sign, and span 0.31 eV (3% of ωB97M-V's).", "of_which_eV": {"zero-point": -0.19, "spin–orbit": 0.1}}]}, {"parts": [{"species": "Ir(MeCp)(C2H4)", "name": "(ethylene)(methylcyclopentadienyl)iridium", "spins": {"Ir(MeCp)(C2H4)": "singlet", "Ir(MeCp)(C2H4)⁺": "doublet", "Ir(MeCp)(C2H4)⁻": "doublet"}, "in_ωB97M-V_eV": {"adiabatic ionisation energy": 6.68, "adiabatic electron affinity": 0.82}}, {"species": "C2H4", "name": "ethylene", "spins": {"C2H4": "singlet", "C2H4⁺": "doublet"}, "in_ωB97M-V_eV": {"adiabatic ionisation energy": 10.23}, "notes": ["No form of C2H4⁻ was found that holds its electron and lies less than 1 eV above C2H4, in ωB97X-D3(BJ) and without zero-point energy."]}], "thresholds": [{"bond dissociation energy at 0 K": "Ir(MeCp)(C2H4)2 → Ir(MeCp)(C2H4) + C2H4", "eV": {"ωB97M-V": 2.07, "PBE0-D3(BJ)": 2.17, "r²SCAN-D4": 2.15, "B2GP-PLYP-D3(BJ)": 2.21}, "agreement": "They agree on its sign, and span 0.14 eV (7% of ωB97M-V's).", "of_which_eV": {"zero-point": -0.17, "spin–orbit": 0.01}}, {"dissociative ionisation": "e⁻ + Ir(MeCp)(C2H4)2 → Ir(MeCp)(C2H4)⁺ + C2H4 + 2 e⁻", "eV": {"ωB97M-V": 8.75, "PBE0-D3(BJ)": 8.82, "r²SCAN-D4": 8.79, "B2GP-PLYP-D3(BJ)": 8.94}, "agreement": "They agree on its sign, and span 0.19 eV (2% of ωB97M-V's).", "of_which_eV": {"zero-point": -0.14, "spin–orbit": -0.04}, "dissociation_energy_of_Ir(MeCp)(C2H4)2⁺_into_these_in_ωB97M-V_eV": 1.9}, {"dissociative ionisation": "e⁻ + Ir(MeCp)(C2H4)2 → Ir(MeCp)(C2H4) + C2H4⁺ + 2 e⁻", "eV": {"ωB97M-V": 12.3, "PBE0-D3(BJ)": 12.38, "r²SCAN-D4": 12.32, "B2GP-PLYP-D3(BJ)": 12.49}, "agreement": "They agree on its sign, and span 0.19 eV (2% of ωB97M-V's).", "of_which_eV": {"zero-point": -0.23, "spin–orbit": 0.01}, "dissociation_energy_of_Ir(MeCp)(C2H4)2⁺_into_these_in_ωB97M-V_eV": 5.45}, {"dissociative attachment": "e⁻ + Ir(MeCp)(C2H4)2 → Ir(MeCp)(C2H4)⁻ + C2H4", "eV": {"ωB97M-V": 1.24, "PBE0-D3(BJ)": 1.4, "r²SCAN-D4": 1.31, "B2GP-PLYP-D3(BJ)": 1.44}, "agreement": "They agree on its sign, and span 0.20 eV (16% of ωB97M-V's).", "of_which_eV": {"zero-point": -0.26, "spin–orbit": 0.05}, "dissociation_energy_of_Ir(MeCp)(C2H4)2⁻_into_these_in_ωB97M-V_eV": 0.6}, {"ion pair": "e⁻ + Ir(MeCp)(C2H4)2 → Ir(MeCp)(C2H4)⁻ + C2H4⁺ + e⁻", "eV": {"ωB97M-V": 11.48, "PBE0-D3(BJ)": 11.61, "r²SCAN-D4": 11.48, "B2GP-PLYP-D3(BJ)": 11.72}, "agreement": "They agree on its sign, and span 0.24 eV (2% of ωB97M-V's).", "of_which_eV": {"zero-point": -0.32, "spin–orbit": 0.05}}]}], "notes": ["In ωB97M-V the lowest dissociative ionisation here is e⁻ + Ir(MeCp)(C2H4)2 → Ir(MeCp)(C2H4)⁺ + C2H4 + 2 e⁻, at 8.75 eV. It's the lowest in the other methods too.", "In ωB97M-V the lowest dissociative attachment here is e⁻ + Ir(MeCp)(C2H4)2 → Ir(MeCp)(C2H4)⁻ + C2H4, at 1.24 eV. It's the lowest in the other methods too."]}, "structures": [{"species": "Ir(MeCp)(C2H4)2", "spin": "singlet", "in_ωB97X-D3(BJ)": {"parts": [{"part": "Ir", "count": 1, "Hirshfeld_charge_e": 0.2}, {"part": "MeCp", "count": 1, "distances_Å": {"Ir–C": [2.181, 2.237, 2.242, 2.254, 2.27]}, "Hirshfeld_charge_e": 0.04}, {"part": "C2H4", "count": 2, "distances_Å": {"Ir–C": [2.102, 2.106]}, "Hirshfeld_charge_e": -0.12}], "angles_degrees": {"C2H4–Ir–C2H4": [95], "C2H4–Ir–MeCp": [132, 133]}, "zero_point_energy_eV": 6.089, "atoms_Å": "Ir 0.000 0.000 0.000; C 0.278 1.719 1.404; C 0.302 0.529 2.187; C -0.623 0.179 3.316; C 1.414 -0.263 1.736; C 2.089 0.431 0.690; C 1.359 1.646 0.451; H -0.430 2.540 1.513; H -0.785 -0.908 3.371; H -1.600 0.666 3.188; H -0.199 0.505 4.280; H 1.694 -1.235 2.142; H 2.986 0.100 0.169; H 1.622 2.415 -0.275; C -1.707 -1.208 0.213; C -0.577 -2.021 -0.134; H -2.492 -1.045 -0.533; H -2.087 -1.224 1.242; H -0.517 -2.464 -1.133; H -0.106 -2.639 0.639; C -0.951 0.884 -1.648; C 0.100 0.012 -2.094; H -0.792 1.969 -1.679; H -1.994 0.597 -1.809; H -0.164 -0.931 -2.585; H 1.035 0.446 -2.466"}}, {"species": "Ir(MeCp)(C2H4)2⁺", "spin": "doublet", "⟨S²⟩_in_ωB97M-V": 0.75, "starts_relaxed": {"by the learned potential": 34, "by DFT": 3}, "in_ωB97X-D3(BJ)": {"parts": [{"part": "Ir", "count": 1, "Hirshfeld_charge_e": 0.29, "Hirshfeld_spin": 0.49}, {"part": "MeCp", "count": 1, "distances_Å": {"Ir–C": [2.186, 2.196, 2.228, 2.236, 2.237]}, "Hirshfeld_charge_e": 0.42, "Hirshfeld_spin": 0.26}, {"part": "C2H4", "count": 1, "distances_Å": {"Ir–C": [2.168, 2.188]}, "Hirshfeld_charge_e": 0.13, "Hirshfeld_spin": 0.13}, {"part": "C2H4", "count": 1, "distances_Å": {"Ir–C": [2.171, 2.202]}, "Hirshfeld_charge_e": 0.15, "Hirshfeld_spin": 0.12}], "angles_degrees": {"C2H4–Ir–C2H4": [94], "C2H4–Ir–MeCp": [130, 132]}, "zero_point_energy_eV": 6.091, "atoms_Å": "Ir 0.000 0.000 0.000; C 0.042 -1.934 -1.019; C -0.772 -2.094 0.155; C -2.216 -2.478 0.194; C 0.061 -1.780 1.283; C 1.398 -1.541 0.818; C 1.389 -1.636 -0.600; H -0.287 -2.107 -2.044; H -2.737 -2.171 -0.723; H -2.296 -3.575 0.278; H -2.724 -2.036 1.063; H -0.256 -1.795 2.326; H 2.263 -1.309 1.438; H 2.250 -1.495 -1.253; C -0.587 1.354 1.588; C 0.753 1.618 1.266; H -0.831 0.786 2.490; H -1.383 2.010 1.220; H 1.013 2.480 0.643; H 1.559 1.257 1.910; C -0.613 1.510 -1.435; C 0.691 1.124 -1.763; H -0.797 2.469 -0.940; H -1.462 1.097 -1.992; H 1.547 1.754 -1.505; H 0.861 0.412 -2.575"}}, {"species": "Ir(MeCp)(C2H4)2⁻", "spin": "doublet", "⟨S²⟩_in_ωB97M-V": 0.76, "starts_relaxed": {"by the learned potential": 30, "by DFT": 3}, "in_ωB97X-D3(BJ)": {"parts": [{"part": "Ir", "count": 1, "Hirshfeld_charge_e": 0.16, "Hirshfeld_spin": 0.51}, {"part": "MeCp", "count": 1, "distances_Å": {"Ir–C": [2.199, 2.335, 2.373, 2.63, 2.745]}, "Hirshfeld_charge_e": -0.47, "Hirshfeld_spin": 0.29}, {"part": "C2H4", "count": 2, "distances_Å": {"Ir–C": [2.07, 2.125]}, "Hirshfeld_charge_e": -0.35, "Hirshfeld_spin": 0.1}], "angles_degrees": {"C2H4–Ir–C2H4": [100], "C2H4–Ir–MeCp": [126, 134]}, "zero_point_energy_eV": 5.893, "atoms_Å": "Ir 0.000 0.000 0.000; C 0.336 1.643 1.625; C 0.539 0.546 2.516; C -0.366 0.180 3.662; C 1.721 -0.136 2.135; C 2.159 0.432 0.884; C 1.373 1.602 0.620; H -0.424 2.418 1.738; H -0.666 -0.880 3.609; H -1.285 0.786 3.643; H 0.127 0.339 4.637; H 2.054 -1.092 2.546; H 3.059 0.144 0.337; H 1.590 2.376 -0.118; C -1.624 -1.283 0.006; C -0.417 -2.075 0.189; H -2.166 -1.365 -0.950; H -2.312 -1.161 0.859; H -0.067 -2.714 -0.635; H -0.208 -2.501 1.182; C -0.811 1.109 -1.634; C 0.021 -0.003 -2.065; H -0.425 2.132 -1.752; H -1.900 1.043 -1.765; H -0.468 -0.875 -2.530; H 1.000 0.211 -2.520"}}], "notes_on_the_results": {"doubts": ["The triplet of Ir(C2H4)2⁺ lies too close to its singlet to be sure of its spin.", "The methods disagree on the spin of MeCp⁺: the singlet is lower in ωB97M-V, by up to 0.04 eV. The relaxed MeCp⁺ is taken as the triplet in every method."]}, "run_times": ["ωB97X-D3(BJ) relaxations of a neutral species, with its vibrations, and its single points in four functionals and with spin–orbit coupling, and its ions at that structure, its Hartree–Fock orbitals and its dipole in small fields, in PySCF, 2 runs (20 to 26 atoms): 1,080 to 1,941 s each on 16 vCPUs (AMD EPYC, Intel Xeon).", "search over the ions' shapes, conformers and spins, with the learned potential OrbMol-v2, 5 runs (6 to 26 atoms): 25 to 343 s each on 4 vCPUs (AMD EPYC).", "ωB97X-D3(BJ) relaxations of a cation, with its vibrations, and its single points in four functionals and with spin–orbit coupling, in PySCF, 2 runs (20 to 26 atoms): 1,172 to 3,378 s each on 16 vCPUs (AMD EPYC).", "ωB97X-D3(BJ) relaxations of an anion, with its vibrations, and its single points in four functionals and with spin–orbit coupling, in PySCF, 2 runs (20 to 26 atoms): 1,197 to 3,357 s each on 16 vCPUs (AMD EPYC).", "ωB97X-D3(BJ) relaxations of a neutral species, with its vibrations, and its single points in four functionals and with spin–orbit coupling, and its ions at that structure, its Hartree–Fock orbitals and its dipole in small fields, in PySCF (13 atoms): 612 s on 8 vCPUs (AMD EPYC).", "ωB97X-D3(BJ) relaxations of a cation, with its vibrations, and its single points in four functionals and with spin–orbit coupling, in PySCF (13 atoms): 544 s on 8 vCPUs (AMD EPYC).", "ωB97X-D3(BJ) relaxations of an anion, with its vibrations, and its single points in four functionals and with spin–orbit coupling, in PySCF (13 atoms): 768 s on 8 vCPUs (AMD EPYC).", "ωB97X-D3(BJ) relaxations of a neutral species, with its vibrations, and its single points in four functionals and with spin–orbit coupling, and its ions at that structure, its Hartree–Fock orbitals and its dipole in small fields, in PySCF, 2 runs (6 to 13 atoms): 58 to 669 s each on 4 vCPUs (AMD EPYC).", "ωB97X-D3(BJ) relaxations of a cation, with its vibrations, and its single points in four functionals and with spin–orbit coupling, in PySCF, 2 runs (6 to 13 atoms): 63 to 481 s each on 4 vCPUs (AMD EPYC).", "ωB97X-D3(BJ) relaxations of an anion, with its vibrations, and its single points in four functionals and with spin–orbit coupling, in PySCF (13 atoms): 534 s on 4 vCPUs (AMD EPYC).", "ωB97X-D3(BJ) relaxations of an anion, in PySCF (6 atoms): 246 s on 4 vCPUs (Intel Xeon)."]}